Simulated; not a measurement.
{"material": "β-Ga₂O₃/β-Al₀.₂₅Ga₁.₇₅O₃ on β-Al₀.₂₅Ga₁.₇₅O₃(001)", "family": "junctions of β-Ga₂O₃'s alloys", "design": {"substrate": "beta-Al0.25Ga1.75O3", "face": "001", "first": "beta-Ga2O3", "second": "beta-Al0.25Ga1.75O3"}, "junction": "β-Ga₂O₃/β-Al₀.₂₅Ga₁.₇₅O₃ on β-Al₀.₂₅Ga₁.₇₅O₃(001)", "structure": "β-gallia", "substrate": "β-Al₀.₂₅Ga₁.₇₅O₃", "face": "(001)", "method": {"program": "dft", "version": "0.2.0 for most permittivities and relaxations of superlattices", "settings": "PAW at 520 eV. Each layer is relaxed in r²SCAN as a strained bulk crystal. Its band edges are those of a dielectric-dependent hybrid, which is PBE0 with its share of exact exchange set once to the inverse of the layer's electronic permittivity in r²SCAN. r²SCAN adds the shifts from a finer k-mesh and from spin–orbit coupling. The potentials at the atoms of an r²SCAN superlattice line up the two layers, whose middles are held while the interfaces relax, and the barriers are the mean of its two interfaces'."}, "check_against_measurements": {"summary": "The barrier for electrons was compared with 10 measured junctions of β-(Al,Ga)₂O₃ on β-Ga₂O₃ (Bhuiyan et al., 2020, 2021 and 2023; Wakabayashi et al., 2018), each a valence offset from photoemission plus measured gaps, with up to 52% Al, which was rounded to eighths. Its mean error was 0.07 eV in a value and 0.12 eV in a change between two junctions, but nine of the ten come from one laboratory and are uncertain by 0.15 to 0.2 eV, and four are on (100), which isn't offered here since its calculated value depends by up to 0.2 eV on where the alloy's cell is cut. The barrier for holes, on which the type of alignment rests, failed its check, and the face's effect, alloys with In or more Al, other substrates and the gaps are unchecked.", "properties": {"barrier for electrons": {"bar": "met", "least_change_taken_as_resolved": "0.2 eV"}}, "failed": {"barrier for holes": "an error in a change of 0.133 eV, against a bar of 0.06 and 0.125 for predicting no change"}}, "warnings": "An alloy is one small ordered cell, the interfaces are undoped, and the atoms don't vibrate. Whether a layer could be grown, or would relax its strain, separate or take another structure, is untested.", "definitions": "The barrier for electrons is the second layer's conduction edge less the first's, and that for holes is the first's valence edge less the second's. Of the four methods, the last is the result, and the only one that the check against measurements speaks of. The substrate only sets the lattice in the plane. Strain is positive under tension, against a lattice that in an alloy is interpolated linearly between calculated ones.", "barriers_from_the_first_layer_into_the_second_eV": {"r²SCAN": {"electrons": 0.165, "holes": -0.039}, "HSE06": {"electrons": 0.153, "holes": -0.035}, "dielectric-dependent hybrid": {"electrons": 0.181, "holes": 0.013}, "that hybrid with spin–orbit coupling": {"electrons": 0.181, "holes": 0.013}}, "calculated_alignment": "between straddling and staggered, as one barrier is under 0.1 eV", "layers": [{"material": "β-Ga₂O₃", "is_an_ordered_model_of_an_alloy": false, "strains_along_the_cell_vectors_in_the_plane_percent": [-0.46, -0.53], "principal_strains_in_the_plane_percent": [-0.53, -0.46], "strain_along_the_growth_percent": 0.3, "mean_bonds_A": {"Ga–O": 1.993, "Ga–O in tetrahedra": 1.842}, "electronic_permittivity_r2scan": 3.77, "share_of_exact_exchange": 0.266, "orbitals_of_the_edges_r2scan": {"valence": {"O 2p": 0.986, "Ga 3d": 0.007}, "conduction": {"O 2s": 0.32, "O 2p": 0.009, "Ga 4s": 0.657, "Ga 4p": 0.013}}, "gap_eV": {"r²SCAN": 3.073, "HSE06": 4.221, "dielectric-dependent hybrid": 5.102, "that hybrid with spin–orbit coupling": 5.102}, "structure_before_relaxing_A": {"symbols": ["O", "O", "O", "O", "O", "O", "O", "O", "O", "O", "O", "O", "Ga", "Ga", "Ga", "Ga", "Ga", "Ga", "Ga", "Ga"], "cell": [[12.198, 0.0, 0.0], [0.0, 3.023, 0.0], [-1.390733, 0.0, 5.657787]], "positions": [[1.859689, 0.0, 0.622357], [7.958689, 1.5115, 0.622357], [5.69279, 0.0, 1.454051], [11.79179, 1.5115, 1.454051], [9.479996, 0.0, 2.472453], [3.380996, 1.5115, 2.472453], [1.327271, 0.0, 3.185334], [7.426271, 1.5115, 3.185334], [5.114478, 0.0, 4.203736], [-0.984522, 1.5115, 4.203736], [8.947578, 0.0, 5.03543], [2.848578, 1.5115, 5.03543], [7.61399, 0.0, 1.776545], [1.51499, 1.5115, 1.776545], [3.193277, 0.0, 3.881242], [9.292277, 1.5115, 3.881242], [10.81508, 0.0, 1.159846], [4.71608, 1.5115, 1.159846], [-0.007813, 0.0, 4.49794], [6.091187, 1.5115, 4.49794]]}, "structure_after_relaxing_A": {"symbols": ["O", "O", "O", "O", "O", "O", "O", "O", "O", "O", "O", "O", "Ga", "Ga", "Ga", "Ga", "Ga", "Ga", "Ga", "Ga"], "cell": [[12.198, 0.0, 0.0], [0.0, 3.023, 0.0], [-1.383709, 0.0, 5.658251]], "positions": [[1.865232, 0.0, 0.620573], [7.964232, 1.5115, 0.620573], [5.696855, 0.0, 1.444126], [11.795855, 1.5115, 1.444126], [9.482894, 0.0, 2.473753], [3.383894, 1.5115, 2.473753], [1.331397, 0.0, 3.184498], [7.430397, 1.5115, 3.184498], [5.117436, 0.0, 4.214125], [-0.981564, 1.5115, 4.214125], [8.949059, 0.0, 5.037678], [2.850059, 1.5115, 5.037678], [7.598439, 0.0, 1.782496], [1.499439, 1.5115, 1.782496], [3.215851, 0.0, 3.875755], [9.314851, 1.5115, 3.875755], [10.798772, 0.0, 1.152471], [4.699772, 1.5115, 1.152471], [0.015518, 0.0, 4.50578], [6.114518, 1.5115, 4.50578]]}}, {"material": "β-Al₀.₂₅Ga₁.₇₅O₃", "is_an_ordered_model_of_an_alloy": true, "strains_along_the_cell_vectors_in_the_plane_percent": [0.0, 0.0], "principal_strains_in_the_plane_percent": [0.0, 0.0], "strain_along_the_growth_percent": -0.02, "mean_bonds_A": {"Al–O": 1.944, "Ga–O": 1.994, "Ga–O in tetrahedra": 1.844}, "electronic_permittivity_r2scan": 3.66, "share_of_exact_exchange": 0.273, "orbitals_of_the_edges_r2scan": {"valence": {"O 2p": 0.985, "Ga 4p": 0.006, "Ga 3d": 0.006}, "conduction": {"O 2s": 0.314, "O 2p": 0.026, "Al 3s": 0.04, "Ga 4s": 0.607, "Ga 4p": 0.013}}, "gap_eV": {"r²SCAN": 3.199, "HSE06": 4.338, "dielectric-dependent hybrid": 5.296, "that hybrid with spin–orbit coupling": 5.297}, "structure_before_relaxing_A": {"symbols": ["O", "O", "O", "O", "O", "O", "O", "O", "O", "O", "O", "O", "Al", "Ga", "Ga", "Ga", "Ga", "Ga", "Ga", "Ga"], "cell": [[12.198, 0.0, 0.0], [0.0, 3.023, 0.0], [-1.383838, 0.0, 5.617047]], "positions": [[1.860448, 0.0, 0.617875], [7.959448, 1.5115, 0.617875], [5.694562, 0.0, 1.443581], [11.793562, 1.5115, 1.443581], [9.483009, 0.0, 2.45465], [3.384009, 1.5115, 2.45465], [1.331153, 0.0, 3.162398], [7.430153, 1.5115, 3.162398], [5.1196, 0.0, 4.173466], [-0.9794, 1.5115, 4.173466], [8.953714, 0.0, 4.999172], [2.854714, 1.5115, 4.999172], [7.616155, 0.0, 1.763753], [1.517155, 1.5115, 1.763753], [3.198007, 0.0, 3.853294], [9.297007, 1.5115, 3.853294], [10.816493, 0.0, 1.151495], [4.717493, 1.5115, 1.151495], [-0.002331, 0.0, 4.465552], [6.096669, 1.5115, 4.465552]]}, "structure_after_relaxing_A": {"symbols": ["O", "O", "O", "O", "O", "O", "O", "O", "O", "O", "O", "O", "Al", "Ga", "Ga", "Ga", "Ga", "Ga", "Ga", "Ga"], "cell": [[12.198, 0.0, 0.0], [0.0, 3.023, 0.0], [-1.392654, 0.0, 5.615972]], "positions": [[1.8468, -0.0, 0.60522], [7.918745, 1.5115, 0.66678], [5.764301, 0.0, 1.457642], [11.782381, 1.5115, 1.432715], [9.418602, -0.0, 2.414952], [3.397301, 1.5115, 2.453494], [1.335237, 0.0, 3.164698], [7.413583, 1.5115, 3.123184], [5.131485, 0.0, 4.188862], [-1.013173, 1.5115, 4.158635], [8.913346, -0.0, 4.986986], [2.871451, 1.5115, 5.023259], [7.596848, -0.0, 1.773062], [1.50402, 1.5115, 1.763857], [3.229262, 0.0, 3.862202], [9.281853, 1.5115, 3.82525], [10.782343, -0.0, 1.141464], [4.758623, 1.5115, 1.17413], [-0.010473, -0.0, 4.452689], [6.130927, 1.5115, 4.490641]]}}], "superlattice": {"thicknesses_A": {"β-Al₀.₂₅Ga₁.₇₅O₃": 14.0, "β-Ga₂O₃": 14.1}, "atoms_held": [1, 4, 7, 10, 13, 16, 19, 21, 23, 25, 26, 28, 31, 34, 37, 39, 41, 44, 46, 48, 51, 53, 54, 56, 58, 60, 63, 66, 69, 72, 75, 78, 80, 82, 85, 88, 91, 93, 95, 98], "structure_before_relaxing_A": {"symbols": ["O", "O", "O", "O", "O", "O", "O", "O", "O", "O", "O", "O", "O", "O", "O", "O", "O", "O", "O", "O", "O", "O", "O", "O", "O", "O", "O", "O", "O", "O", "Al", "Al", "Al", "Ga", "Ga", "Ga", "Ga", "Ga", "Ga", "Ga", "Ga", "Ga", "Ga", "Ga", "Ga", "Ga", "Ga", "Ga", "Ga", "Ga", "O", "O", "O", "O", "O", "O", "O", "O", "O", "O", "O", "O", "O", "O", "O", "O", "O", "O", "O", "O", "O", "O", "O", "O", "O", "O", "O", "O", "O", "O", "Ga", "Ga", "Ga", "Ga", "Ga", "Ga", "Ga", "Ga", "Ga", "Ga", "Ga", "Ga", "Ga", "Ga", "Ga", "Ga", "Ga", "Ga", "Ga", "Ga"], "cell": [[12.198, 0.0, 0.0], [0.0, 3.023, 0.0], [5.257093, 0.0, 28.185558]], "positions": [[1.8468, 0.0, 0.60522], [12.652146, 0.0, 6.221192], [11.259492, 0.0, 11.837164], [7.918745, 1.5115, 0.66678], [6.526091, 1.5115, 6.282752], [5.133437, 1.5115, 11.898724], [5.764301, 0.0, 1.457642], [4.371647, 0.0, 7.073614], [2.978993, 0.0, 12.689586], [11.782381, 1.5115, 1.432715], [10.389727, 1.5115, 7.048687], [8.997073, 1.5115, 12.664659], [9.418602, 0.0, 2.414952], [8.025948, 0.0, 8.030924], [6.633294, 0.0, 13.646896], [3.397301, 1.5115, 2.453494], [2.004647, 1.5115, 8.069466], [12.809993, 1.5115, 13.685438], [1.335237, 0.0, 3.164698], [12.140583, 0.0, 8.78067], [7.413583, 1.5115, 3.123184], [6.020929, 1.5115, 8.739156], [5.131485, 0.0, 4.188862], [3.738831, 0.0, 9.804834], [11.184827, 1.5115, 4.158635], [9.792173, 1.5115, 9.774607], [8.913346, 0.0, 4.986986], [7.520692, 0.0, 10.602958], [2.871451, 1.5115, 5.023259], [13.676797, 1.5115, 10.639231], [7.596848, 0.0, 1.773062], [6.204194, 0.0, 7.389034], [4.81154, 0.0, 13.005006], [1.50402, 1.5115, 1.763857], [12.309366, 1.5115, 7.379829], [10.916712, 1.5115, 12.995801], [3.229262, 0.0, 3.862202], [1.836608, 0.0, 9.478174], [9.281853, 1.5115, 3.82525], [7.889199, 1.5115, 9.441222], [10.782343, 0.0, 1.141464], [9.389689, 0.0, 6.757436], [7.997035, 0.0, 12.373408], [4.758623, 1.5115, 1.17413], [3.365969, 1.5115, 6.790102], [14.171315, 1.5115, 12.406074], [12.187527, 0.0, 4.452689], [10.794873, 0.0, 10.068661], [6.130927, 1.5115, 4.490641], [4.738273, 1.5115, 10.106613], [9.889743, 0.0, 17.489628], [8.506034, 0.0, 23.14788], [3.790743, 1.5115, 17.489628], [14.605034, 1.5115, 23.14788], [13.721366, 0.0, 18.313182], [12.337657, 0.0, 23.971432], [7.622366, 1.5115, 18.313182], [6.238657, 1.5115, 23.971432], [5.309405, 0.0, 19.342808], [16.123696, 0.0, 25.00106], [11.408405, 1.5115, 19.342808], [10.024696, 1.5115, 25.00106], [10.739617, 0.0, 14.395303], [9.355908, 0.0, 20.053554], [7.972199, 0.0, 25.711805], [4.640617, 1.5115, 14.395303], [15.454908, 1.5115, 20.053554], [14.071199, 1.5115, 25.711805], [14.525656, 0.0, 15.42493], [13.141947, 0.0, 21.083181], [11.758238, 0.0, 26.741432], [8.426656, 1.5115, 15.42493], [7.042947, 1.5115, 21.083181], [5.659238, 1.5115, 26.741432], [6.159279, 0.0, 16.248483], [4.77557, 0.0, 21.906734], [15.589861, 0.0, 27.564984], [12.258279, 1.5115, 16.248483], [10.87457, 1.5115, 21.906734], [9.490861, 1.5115, 27.564984], [15.62295, 0.0, 18.651552], [14.239241, 0.0, 24.309803], [9.52395, 1.5115, 18.651552], [8.140241, 1.5115, 24.309803], [12.624071, 0.0, 15.08656], [11.240362, 0.0, 20.744811], [9.856653, 0.0, 26.403062], [6.525071, 1.5115, 15.08656], [5.141362, 1.5115, 20.744811], [15.955653, 1.5115, 26.403062], [6.625283, 0.0, 18.021526], [5.241574, 0.0, 23.679778], [12.724283, 1.5115, 18.021526], [11.340574, 1.5115, 23.679778], [9.423738, 0.0, 15.716584], [8.040029, 0.0, 21.374836], [6.65632, 0.0, 27.033086], [3.324738, 1.5115, 15.716584], [14.139029, 1.5115, 21.374836], [12.75532, 1.5115, 27.033086]]}, "structure_after_relaxing_A": {"symbols": ["O", "O", "O", "O", "O", "O", "O", "O", "O", "O", "O", "O", "O", "O", "O", "O", "O", "O", "O", "O", "O", "O", "O", "O", "O", "O", "O", "O", "O", "O", "Al", "Al", "Al", "Ga", "Ga", "Ga", "Ga", "Ga", "Ga", "Ga", "Ga", "Ga", "Ga", "Ga", "Ga", "Ga", "Ga", "Ga", "Ga", "Ga", "O", "O", "O", "O", "O", "O", "O", "O", "O", "O", "O", "O", "O", "O", "O", "O", "O", "O", "O", "O", "O", "O", "O", "O", "O", "O", "O", "O", "O", "O", "Ga", "Ga", "Ga", "Ga", "Ga", "Ga", "Ga", "Ga", "Ga", "Ga", "Ga", "Ga", "Ga", "Ga", "Ga", "Ga", "Ga", "Ga", "Ga", "Ga"], "cell": [[12.198, 0.0, 0.0], [0.0, 3.023, 0.0], [5.257093, 0.0, 28.185558]], "positions": [[1.854491, 0.0, 0.605796], [12.652146, 0.0, 6.221192], [11.255258, 0.0, 11.83996], [7.908231, 1.5115, 0.664082], [6.526091, 1.5115, 6.282752], [5.136144, 1.5115, 11.902986], [5.756646, -0.0, 1.447234], [4.371647, 0.0, 7.073614], [2.982614, 0.0, 12.7006], [11.785172, 1.5115, 1.436394], [10.389727, 1.5115, 7.048687], [8.993146, 1.5115, 12.670107], [9.416322, -0.0, 2.411457], [8.025948, 0.0, 8.030924], [6.637507, 0.0, 13.661391], [3.397952, 1.5115, 2.452077], [2.004647, 1.5115, 8.069466], [12.810237, 1.5115, 13.686546], [1.33609, 0.0, 3.165365], [12.140583, 0.0, 8.78067], [7.410767, 1.5115, 3.121181], [6.020929, 1.5115, 8.739156], [5.131733, 0.0, 4.188893], [3.738831, 0.0, 9.804834], [11.184125, 1.5115, 4.159373], [9.792173, 1.5115, 9.774607], [8.913346, 0.0, 4.986986], [7.520671, 0.0, 10.605901], [2.871451, 1.5115, 5.023259], [13.680065, 1.5115, 10.642093], [7.590511, -0.0, 1.770773], [6.204194, 0.0, 7.389034], [4.819613, 0.0, 13.011369], [1.505099, 1.5115, 1.762409], [12.309366, 1.5115, 7.379829], [10.910282, 1.5115, 12.998687], [3.229836, -0.0, 3.860456], [1.836608, 0.0, 9.478174], [9.281035, 1.5115, 3.821964], [7.889199, 1.5115, 9.441222], [10.785462, -0.0, 1.141082], [9.389689, 0.0, 6.757436], [7.994301, 0.0, 12.37837], [4.75039, 1.5115, 1.162314], [3.365969, 1.5115, 6.790102], [14.173978, 1.5115, 12.408433], [12.187527, 0.0, 4.452689], [10.794527, 0.0, 10.069323], [6.130927, 1.5115, 4.490641], [4.739446, 1.5115, 10.107939], [9.882656, -0.0, 17.484981], [8.506034, 0.0, 23.14788], [3.796073, 1.5115, 17.488282], [14.605034, 1.5115, 23.14788], [13.721366, 0.0, 18.313182], [12.33748, -0.0, 23.963885], [7.622366, 1.5115, 18.313182], [6.240492, 1.5115, 23.972338], [5.309405, 0.0, 19.342808], [16.120907, -0.0, 24.996897], [11.408405, 1.5115, 19.342808], [10.027491, 1.5115, 25.003415], [10.743671, 0.0, 14.399707], [9.355908, 0.0, 20.053554], [7.978653, 0.0, 25.715893], [4.636373, 1.5115, 14.364662], [15.454908, 1.5115, 20.053554], [14.067272, 1.5115, 25.715206], [14.53373, 0.0, 15.433802], [13.141947, 0.0, 21.083181], [11.772596, -0.0, 26.739622], [8.414308, 1.5115, 15.412995], [7.042947, 1.5115, 21.083181], [5.651176, 1.5115, 26.732648], [6.153073, -0.0, 16.244262], [4.77557, 0.0, 21.906734], [15.575076, -0.0, 27.556326], [12.261435, 1.5115, 16.249718], [10.87457, 1.5115, 21.906734], [9.51643, 1.5115, 27.577848], [15.62295, 0.0, 18.651552], [14.234017, 0.0, 24.311901], [9.52395, 1.5115, 18.651552], [8.145311, 1.5115, 24.312832], [12.632966, 0.0, 15.091875], [11.240362, 0.0, 20.744811], [9.869371, 0.0, 26.412247], [6.507623, 1.5115, 15.079908], [5.141362, 1.5115, 20.744811], [15.949374, 1.5115, 26.395021], [6.623574, -0.0, 18.020264], [5.241574, 0.0, 23.679778], [12.725793, 1.5115, 18.023068], [11.340574, 1.5115, 23.679778], [9.416059, -0.0, 15.712543], [8.040029, 0.0, 21.374836], [6.649334, -0.0, 27.020492], [3.34001, 1.5115, 15.710816], [14.139029, 1.5115, 21.374836], [12.764907, 1.5115, 27.059892]]}}, "run_times": ["r²SCAN relaxation of a strained layer in the DFT code, 2 runs (20 atoms): 18 to 27 s each on 16 vCPUs (AMD EPYC).", "r²SCAN bands and permittivity of a strained layer in the DFT code, 2 runs (20 atoms): 74 to 87 s each on 16 vCPUs (AMD EPYC).", "r²SCAN, HSE06, dielectric-dependent hybrid and spin–orbit levels of a strained layer in the DFT code, 2 runs (20 atoms): 90 to 97 s each on 16 vCPUs (AMD EPYC).", "r²SCAN relaxation of the superlattice (100 atoms): 87 s on 16 vCPUs (AMD EPYC)."]}